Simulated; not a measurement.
{"formula": "TiMn2", "space_group": "P6_3/mmc", "property": "relaxed structure and ground state", "method": {"name": "r²SCAN", "program": "dft", "in_general": "The crystal is relaxed with density functional theory in a plane-wave PAW code, using r²SCAN, a meta-GGA functional, with spin. DFT starts from a learned potential's guess (PET-MAD or PET-OMat) where that lies near the starting structure, and from the starting structure too where the guess goes far. A few collinear magnetic orders are tried wherever a moment survives, and the relaxation keeps the starting symmetry unless such an order lowers it. All this is at 0 K, for perfectly ordered crystals, without zero-point energy, spin–orbit coupling, a Hubbard U or long-range dispersion forces.", "caveats": ["In our tests r²SCAN made most magnetic metals' net moments too large, a few by over half. A weak moment can be several times too large, and even a large one may not be real."]}, "notes": ["In our tests r²SCAN made most magnetic metals' net moments too large, a few by over half. A weak moment can be several times too large, and even a large one may not be real."], "values": {"volume_Å3_per_atom": 14.18, "density_g_per_cm3": 6.16, "formation_energy_eV_per_atom": -0.134, "cohesive_energy_eV_per_atom": 3.85, "band_gap_eV": 0.0, "magnetic_order": "antiferromagnetic", "net_spin_moment_μB_per_formula_unit": 0.0, "largest_atomic_spin_moment_μB": 2.85}, "structure": {"cell": {"a": 4.985, "c": 7.91}, "sites": [["Ti", "4f", "1/3", "2/3", 0.0695], ["Mn", "2a", 0, 0, 0], ["Mn", "6h", 0.8277, 0.6554, 0.25]], "relaxed_in": "r²SCAN", "starting_structure": "a measured one from the Crystallography Open Database", "before_relaxation": {"space_group": "P6_3/mmc", "cell": {"a": 4.833, "c": 7.938}, "sites": [["Ti", "4f", "1/3", "2/3", 0.064], ["Mn", "2a", 0, 0, 0], ["Mn", "6h", 0.8279, 0.6558, 0.25]]}}, "measured": ["Measured at an unlisted temperature: a = 4.833 Å and c = 7.938 Å (Portugaliae physica 17, 173, 1986; COD 1523418). The relaxed volume is 6.0% larger. In the measured cell, the relaxed fractional coordinates put every atom within 0.05 Å of its measured place."], "notes_on_the_results": {"notes": ["Relaxed TiMn₂: space group P6_3/mmc, 12 atoms in the primitive cell, 14.18 Å³ per atom, 6.16 g/cm³", "Neighbours: Ti has 4 Ti (1 at 2.85 and 3 at 3.08 Å) and 12 Mn (6 at 2.87, 3 at 2.88 and 3 at 2.93 Å). Mn1 has 6 Mn at 2.47 Å and 6 Ti at 2.93 Å [icosahedron]. Mn2 has 6 Mn (2 at 2.41, 2 at 2.47 and 2 at 2.58 Å) and 6 Ti (4 at 2.87 and 2 at 2.88 Å) [icosahedron].", "Formation energy: −0.134 eV per atom, from ω-Ti (space group P6/mmm, lower in r²SCAN than its usual form) and antiferromagnetic δ-Mn (space group Im-3m, lower in r²SCAN than its usual form).", "Cohesive energy: 3.85 eV per atom, from free atoms. The elements' own are Ti 4.68, Mn 3.23. The calculated values leave out spin–orbit coupling, which lowers the cohesive energy of this crystal by 0.01 eV per atom, to 3.84. That estimate has only the changes in the elements' own cohesive energies.", "Magnetism: antiferromagnetic, with no net moment. Spins are opposed in 2/3 of the Mn2–Mn2 pairs at 2.41 Å and in all of the Mn1–Mn2 pairs at 2.47 Å. The moments within atomic spheres, whose radii are about 0.4 of each atom's shortest bond and so grow with it, are Ti ±0.49; Mn1 ±2.81; Mn2 ±2.85 and ±2.79 μB.", "This is the lowest state found from 41 collinear starts. On one structure close to the final one, rougher runs with fewer k-points give the states these energies in meV per Mn, by the share of pairs that are opposed: this order (2/3 of Mn2–Mn2 at 2.41 Å, all of Mn1–Mn2 at 2.47 Å and 2/3 of Mn2–Ti at 2.88 Å), −203; none of Mn2–Mn2 at 2.41 Å, all of Mn1–Mn2 at 2.47 Å and all of Mn2–Ti at 2.88 Å (0.9 μB on Ti), −158; 2/3 of Mn2–Mn2 at 2.41 Å, 1/3 of Mn1–Mn2 at 2.47 Å and 2/3 of Mn2–Ti at 2.88 Å (0.8 μB on Ti), −104; Mn opposed to Ti (none of Mn2–Mn2 at 2.41 Å, none of Mn1–Mn2 at 2.47 Å and all of Mn2–Ti at 2.88 Å) (1.4 μB on Ti), 0. With each relaxed and with the full k-points, this state lies 134 meV per Mn below the state whose large Mn spins are parallel. The list leaves out further states, from −102 up.", "This order strains the crystal by up to 1.7% and shifts atoms by up to 0.09 Å, which is averaged out in the structure above.", "In the relaxed state with parallel spins, an ion's moment is under half of its size here, so that difference isn't a coupling of the spins, and isn't counted as one.", "Band gap (r²SCAN): none, so it is a metal. The density of states at the Fermi level, averaged over about 0.1 eV, is 0.56 per eV per atom."]}, "run_times": {"this_calculation": ["The learned potential PET-OMat, first guess at the structure, which DFT may not use (12 atoms): 8 s on 4 vCPUs (Intel Xeon).", "r²SCAN single point, 7 runs (12 atoms, spin-polarised): from 26 s to 3.0 min (both of those: 75 k-points) on 4 vCPUs, summing to 7.7 min.", "r²SCAN single point, 4 runs (spin-polarised, light settings): from 57 s (12 atoms, 320 k-points) to 25 min (24 atoms, 160 k-points) on 16 vCPUs, summing to 41 min.", "r²SCAN relaxation, 9 runs (spin-polarised): from 12 s (12 atoms, 320 k-points, 6 steps) to 35 s (24 atoms, 128 k-points, 8 steps) on 16 vCPUs, summing to 3.4 min.", "r²SCAN single point, 11 runs (12 atoms, light settings): from 9 s (320 k-points) to 76 s (245 k-points, spin-polarised) on 4 vCPUs (Intel Xeon), summing to 7.3 min.", "r²SCAN single point, 26 runs (spin-polarised): from 8 s to 74 s (both of those: 12 atoms, 320 k-points, light settings) on 16 vCPUs, summing to 13 min.", "r²SCAN single point with band energies (24 atoms, 280 k-points, bands at 137 k-points, spin-polarised): 62 s on 16 vCPUs (Intel Xeon).", "Together these used 17 vCPU-hours."]}}